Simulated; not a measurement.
{"material": "amorphous La₂Hf₂O₇", "defect": "Ru in place of Hf", "method": "These results are calculated by density functional theory, in the hybrid HSE06 unless a key names another functional. The film is modelled by 6 periodic cells, with no surface, which were chosen from 8 for a low energy and a wide gap. First the learned potential PET-MAD-S 1.6 quenched them from the melt at about 80 K/ps, with springs to keep hot anions from pairing. r²SCAN then aged each by keeping whichever of over 100 local disturbances lowered it, and r²SCAN+rVV10 relaxed it to zero stress. Plain r²SCAN then relaxed its atoms once more. Each site is a random Hf atom of a cell. The film only relaxes about the defect, and isn't melted or annealed with it, so an impurity that was there during growth may be bonded otherwise. Our plane-wave PAW DFT code relaxed each charge at fixed volume and spin, first in r²SCAN (500 eV) from distorted starts and from the neighbouring charges' structures, and then in HSE06 (450 eV) from the best of those, at Γ. Spin–orbit coupling and zero-point motion are left out. Charged cells have Kumagai and Oba's correction, and vertical levels that of Gake et al., both in our own code, with the film's dielectric constants from perturbation theory in r²SCAN, at Γ in one to three of its cells.", "known_error": "In our tests, mostly on vacancies, H and main-group guests in oxides and nitrides, a site's thermodynamic level in HSE06 moved by 0.05 eV in VASP at the same structures (root mean square), by 0.2 in a cell four times as large, and by 0.2 with 60% more starts, which moved a mean of six sites by 0.1. Most hardly moved, and a few by 1 eV or more. Those starts moved HSE06's vertical levels by 0.4 eV, and formation energies in both HSE06 and r²SCAN by 0.2, apart from two sites in Si₃N₄. Where we compared them, HSE06's gaps of such cells lay from about 1.5 eV under measured ones (SiO₂ and AlN) to about 1 over (Nb₂O₅), so whether a level near an edge is in a real film's gap isn't settled.", "check_against_measurements": "In HSE06, eleven vertical levels in amorphous oxides were 0.9 eV from measured absorption, photoemission and detrapping energies (root mean square), which misses our bar of 0.6, though an absorption also has the attraction that these leave out. The error in a change was 1.2 eV, against 2.1 for predicting none. HSE06's thermodynamic levels in two silicate glasses failed against redox potentials in melts: under 80% of pairs were in order, and changes were worse than predicting none. A melt compensates each charge and these cells don't, and the errors follow the defect's charge, by about 1 eV for each unit.", "definitions": "A level is the Fermi level at which two relaxed charges are equal in energy, whatever barrier lies between them. A vertical level keeps the atoms of its first charge, and has no attraction between electron and hole. Each method's edges are its own highest filled and lowest empty levels of the same cell with nothing added. They can be tail states, and they and the film's own traps can lie on the miscoordinated atoms that a fast quench leaves. U is the level at which a charge gains an electron less that at which it loses one. It is given only at sites where every carrier is on or beside the defect, and the spin on the Ru changes in both steps with no bond between anions made or broken, so its mean needn't be the difference of the mean levels. A carrier counts as spread if under about half of it lies in a sphere of 15 atoms' volume. So small a cell can't hold a shallow, hydrogen-like state. A state with no unpaired electron is spin-restricted. Each method has its own state of each charge, which is the lowest that it found, except that one with a spread carrier has to be 0.7 eV lower to count, and one with a carrier trapped elsewhere 0.5 eV. Charges that weren't tried can be lower, as the film itself can trap further carriers. A bond is any contact within 0.45 Å of the covalent radii's sum that no third atom bridges at over 80°. Formation energies have the Fermi level at the method's own valence edge, and exchange atoms with hcp Ru and hcp Hf. They leave out what the glass itself gained, where undoing the defect shows a gain. If the Ru held all the change, its formal valence would be the charge plus 4.", "charges_tried": ["+2", "+1", "0", "−1", "−2"], "sites": 6, "levels": [{"charges": "+2/+1", "above_valence_edge_in_hse06_ev": {"mean": 0.62, "standard_deviation": 0.35, "sites": 6}, "below_conduction_edge_in_hse06_ev": {"mean": 4.72, "standard_deviation": 0.29, "sites": 6}, "above_valence_edge_by_site_in_hse06_ev": [0.52, 0.32, 0.32, 0.94, 1.16, 0.43], "above_valence_edge_in_r2scan_ev": {"mean": 0.2, "standard_deviation": 0.32, "sites": 6}}, {"charges": "+1/0", "above_valence_edge_in_hse06_ev": {"mean": 2.08, "standard_deviation": 0.2, "sites": 6}, "below_conduction_edge_in_hse06_ev": {"mean": 3.25, "standard_deviation": 0.14, "sites": 6}, "above_valence_edge_by_site_in_hse06_ev": [2.0, 1.88, 2.04, 2.37, 2.28, 1.92], "above_valence_edge_in_r2scan_ev": {"mean": 1.61, "standard_deviation": 0.19, "sites": 6}}, {"charges": "0/−1", "above_valence_edge_in_hse06_ev": {"mean": 2.83, "standard_deviation": 0.21, "sites": 6}, "below_conduction_edge_in_hse06_ev": {"mean": 2.5, "standard_deviation": 0.18, "sites": 6}, "above_valence_edge_by_site_in_hse06_ev": [3.06, 2.52, 2.68, 2.84, 3.05, 2.84], "above_valence_edge_in_r2scan_ev": {"mean": 2.22, "standard_deviation": 0.23, "sites": 6}}, {"charges": "−1/−2", "above_valence_edge_in_hse06_ev": {"mean": 3.39, "standard_deviation": 0.25, "sites": 6}, "below_conduction_edge_in_hse06_ev": {"mean": 1.94, "standard_deviation": 0.22, "sites": 6}, "above_valence_edge_by_site_in_hse06_ev": [3.48, 3.11, 3.42, 3.12, 3.79, 3.45], "above_valence_edge_in_r2scan_ev": {"mean": 2.65, "standard_deviation": 0.21, "sites": 6}}], "vertical_levels": [{"from_charge": "+2", "to_charge": "+1", "above_valence_edge_in_hse06_ev": {"mean": 1.71, "standard_deviation": 0.42, "sites": 6}, "below_conduction_edge_in_hse06_ev": {"mean": 3.62, "standard_deviation": 0.35, "sites": 6}, "above_valence_edge_by_site_in_hse06_ev": [1.58, 1.3, 1.35, 2.14, 2.32, 1.56]}, {"from_charge": "+1", "to_charge": "+2", "above_valence_edge_in_hse06_ev": {"mean": -0.16, "standard_deviation": 0.24, "sites": 4}, "below_conduction_edge_in_hse06_ev": {"mean": 5.52, "standard_deviation": 0.17, "sites": 4}, "above_valence_edge_by_site_in_hse06_ev": [-0.34, null, -0.38, -0.06, 0.14, null], "notes_on_hse06": ["At 3 of the 6 sites it lies within the valence band.", "At 2 of the 6 sites there is no value, as a carrier lay away from the defect, the orbital nearest the gap wasn't the defect's, the changed state wasn't found on it, or a calculation failed. The mean leaves such sites out."]}, {"from_charge": "+1", "to_charge": "0", "above_valence_edge_in_hse06_ev": {"mean": 3.05, "standard_deviation": 0.2, "sites": 6}, "below_conduction_edge_in_hse06_ev": {"mean": 2.28, "standard_deviation": 0.14, "sites": 6}, "above_valence_edge_by_site_in_hse06_ev": [2.99, 2.81, 3.01, 3.37, 3.2, 2.93]}, {"from_charge": "0", "to_charge": "+1", "above_valence_edge_in_hse06_ev": {"mean": 1.11, "standard_deviation": 0.22, "sites": 6}, "below_conduction_edge_in_hse06_ev": {"mean": 4.22, "standard_deviation": 0.15, "sites": 6}, "above_valence_edge_by_site_in_hse06_ev": [1.04, 0.88, 1.06, 1.36, 1.39, 0.92]}, {"from_charge": "0", "to_charge": "−1", "above_valence_edge_in_hse06_ev": {"mean": 3.88, "standard_deviation": 0.23, "sites": 6}, "below_conduction_edge_in_hse06_ev": {"mean": 1.45, "standard_deviation": 0.2, "sites": 6}, "above_valence_edge_by_site_in_hse06_ev": [4.15, 3.54, 3.7, 4.02, 4.03, 3.87]}, {"from_charge": "−1", "to_charge": "0", "above_valence_edge_in_hse06_ev": {"mean": 1.68, "standard_deviation": 0.37, "sites": 6}, "below_conduction_edge_in_hse06_ev": {"mean": 3.65, "standard_deviation": 0.38, "sites": 6}, "above_valence_edge_by_site_in_hse06_ev": [1.98, 1.5, 1.65, 1.06, 2.07, 1.82]}, {"from_charge": "−1", "to_charge": "−2", "above_valence_edge_in_hse06_ev": {"mean": 4.54, "standard_deviation": 0.42, "sites": 6}, "below_conduction_edge_in_hse06_ev": {"mean": 0.79, "standard_deviation": 0.38, "sites": 6}, "above_valence_edge_by_site_in_hse06_ev": [4.8, 4.07, 4.36, 4.3, 5.25, 4.46]}, {"from_charge": "−2", "to_charge": "−1", "above_valence_edge_in_hse06_ev": {"mean": 2.3, "standard_deviation": 0.17, "sites": 6}, "below_conduction_edge_in_hse06_ev": {"mean": 3.03, "standard_deviation": 0.17, "sites": 6}, "above_valence_edge_by_site_in_hse06_ev": [2.31, 2.11, 2.44, 2.06, 2.41, 2.46]}], "u_by_charge_in_hse06_ev": {"+1": {"mean": 1.47, "standard_deviation": 0.2, "sites": 6}, "0": {"mean": 0.75, "standard_deviation": 0.21, "sites": 6}, "−1": {"mean": 0.56, "standard_deviation": 0.18, "sites": 6}}, "states_in_hse06": [{"charge": "+2", "sites_by_where_its_carriers_lie": {"on or beside the defect": 6}, "sites_where_it_is_the_lowest_of_the_charges_tried_somewhere_in_the_gap": 6, "sites_by_unpaired_electrons": {"2": 6}, "sites_by_element_with_most_spin": {"Ru": 6}, "spin_on_the_added_Ru_where_the_state_has_unpaired_electrons": {"mean": 1.3, "standard_deviation": 0.04, "sites": 6}, "bonds_of_the_added_Ru": {"O": {"mean_number": 6.0, "mean_length_angstrom": 1.92}}, "formation_energy_in_r2scan_ev": {"mean": 6.3, "standard_deviation": 0.41, "sites": 6}}, {"charge": "+1", "sites_by_where_its_carriers_lie": {"on or beside the defect": 6}, "sites_where_it_is_the_lowest_of_the_charges_tried_somewhere_in_the_gap": 6, "sites_by_unpaired_electrons": {"3": 6}, "sites_by_element_with_most_spin": {"Ru": 6}, "spin_on_the_added_Ru_where_the_state_has_unpaired_electrons": {"mean": 2.02, "standard_deviation": 0.02, "sites": 6}, "bonds_of_the_added_Ru": {"O": {"mean_number": 6.0, "mean_length_angstrom": 1.96}}, "formation_energy_in_r2scan_ev": {"mean": 6.5, "standard_deviation": 0.48, "sites": 6}}, {"charge": "0", "sites_by_where_its_carriers_lie": {"on or beside the defect": 6}, "sites_where_it_is_the_lowest_of_the_charges_tried_somewhere_in_the_gap": 6, "sites_by_unpaired_electrons": {"2": 6}, "sites_by_element_with_most_spin": {"Ru": 6}, "spin_on_the_added_Ru_where_the_state_has_unpaired_electrons": {"mean": 1.48, "standard_deviation": 0.01, "sites": 6}, "bonds_of_the_added_Ru": {"O": {"mean_number": 6.0, "mean_length_angstrom": 2.02}}, "formation_energy_in_r2scan_ev": {"mean": 8.11, "standard_deviation": 0.58, "sites": 6}}, {"charge": "−1", "sites_by_where_its_carriers_lie": {"on or beside the defect": 6}, "sites_where_it_is_the_lowest_of_the_charges_tried_somewhere_in_the_gap": 6, "sites_by_unpaired_electrons": {"1": 5, "3": 1}, "sites_by_element_with_most_spin": {"Ru": 6}, "spin_on_the_added_Ru_where_the_state_has_unpaired_electrons": {"mean": 1.05, "standard_deviation": 0.58, "sites": 6}, "bonds_of_the_added_Ru": {"O": {"mean_number": 5.7, "mean_length_angstrom": 2.07}}, "formation_energy_in_r2scan_ev": {"mean": 10.33, "standard_deviation": 0.8, "sites": 6}}, {"charge": "−2", "sites_by_where_its_carriers_lie": {"on or beside the defect": 6}, "sites_where_it_is_the_lowest_of_the_charges_tried_somewhere_in_the_gap": 6, "sites_by_unpaired_electrons": {"2": 3, "0": 3}, "sites_by_element_with_most_spin": {"Ru": 3}, "spin_on_the_added_Ru_where_the_state_has_unpaired_electrons": {"mean": 1.67, "standard_deviation": 0.06, "sites": 3}, "bonds_of_the_added_Ru": {"O": {"mean_number": 5.0, "mean_length_angstrom": 2.1}, "La": {"mean_number": 0.2, "mean_length_angstrom": 3.44}}, "formation_energy_in_r2scan_ev": {"mean": 12.97, "standard_deviation": 0.97, "sites": 6}}], "film": {"cells": 6, "atoms_in_a_cell": {"Hf": 20, "La": 20, "O": 70}, "atoms_of_all_its_cells_by_number_of_bonds_in_r2scan": {"Hf": {"5": 11, "6": 97, "7": 12}, "La": {"5": 4, "6": 22, "7": 49, "8": 41, "9": 4}, "O": {"2": 1, "3": 117, "4": 283, "5": 19}}, "density_in_r2scan_rvv10_g_per_cm3": 7.65, "static_dielectric_constant_in_r2scan": 21.95, "electronic_dielectric_constant_in_r2scan": 4.19, "gap_in_hse06_ev": 5.33, "gap_in_r2scan_ev": 4.24, "cells_found_to_trap_one_hole_stably_with_nothing_added_in_hse06": "6 of 6", "level_of_that_hole_above_valence_edge_in_hse06_ev": {"mean": 0.78, "standard_deviation": 0.09, "sites": 6}, "cells_found_to_trap_one_electron_stably_with_nothing_added_in_hse06": "6 of 6", "level_of_that_electron_above_valence_edge_in_hse06_ev": {"mean": 4.6, "standard_deviation": 0.2, "sites": 6}}, "run_times": ["a batch of r²SCAN relaxations in our DFT code, 114 runs (110 atoms): 16 to 941 s each on 16 vCPUs (AMD EPYC, Intel Xeon).", "a batch of HSE06 relaxations in our DFT code, 44 runs (110 atoms): 65 to 1,679 s each on 16 vCPUs (AMD EPYC, Intel Xeon).", "a batch of HSE06 single points in our DFT code, 6 runs (110 atoms): 1,070 to 1,448 s each on 16 vCPUs (AMD EPYC)."]}